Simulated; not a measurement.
{"material": "amorphous SiO₂/largely crystalline HfO₂ with an oxide layer of U, at 3.6×10¹⁴ cations/cm²", "family": "thinner and thicker dipole layers between amorphous silica and largely crystalline hafnia", "design": {"dopant": "U", "codopant": null, "share": 50, "cations": 4}, "added_cations_1e14_per_cm2": {"U": 3.63}, "method": "Learned potentials made this structure. NEP89 quenched the two films, and PET-MAD relaxed them, and then, with every mass set to 25 u, melted the middle of the stack at 5000 K, held it at 3200 K for 4.5 ps, cooled it to 1400 K in 9 ps and then to 100 K, and relaxed it. r²SCAN at 500 eV (PAW, Γ point, dipole correction) then relaxed it for up to 12 steps, towards 0.12 eV/Å. Atoms tagged 0 stayed where the potentials put them, and those tagged 2 moved as one body. The undoped stacks' and crystalline oxides' values were calculated beforehand in the DFT code, with the same PAW files. A threshold shift is the vacuum step of a blank, which is the same stack with a layer of HfO₂, less this stack's. The blank's layer has as many cations as this one. What HSE06 adds to the blank is taken from a blank with eight. No cell was tested for whether bonds still join the silica to the hafnia.", "check_against_measurements": "At this dose the method failed its check. With La, Al and Y, mean shifts from the blank were 0.165 V off, where predicting no shift gives 0.166, though the three came out in the measured order. From the stack with no layer, which wasn't the check's zero, they were 0.05 V off. The measured values were interpolated or scaled from other doses, and the other elements and quantities are unchecked at this one. No measured shift was compared for U.", "limits": "There is no silicon channel, gate metal or fixed charge, and the layer was put at the interface by hand. The potentials have no explicit long-range electrostatics. PET-MAD's energies favour large dipoles more than r²SCAN's do, so it probably exaggerates differences between layers. The slab's free faces can set its gap. The melt's height is fixed by an assumed volume for each oxide, which the added thickness mostly repeats.", "note": "This is one small glass. Its step scatters from glass to glass by 0.6 to 1.2 V, depending on the layer, so only the mean of many is a prediction. A state's shares are as the DFT code divides it among the atoms, and another division would give other shares.", "zero_of_the_shifts": "The blank only adds HfO₂ to HfO₂, which should shift nothing, yet its vacuum step lies 0.21 ± 0.05 V from that of the stack with no layer, for an unknown cause. So the zero of these shifts is unsure by about that much, and those from the blank were mostly more negative than the measured ones.", "threshold_shift_of_all_cells_V": {"mean": -0.295, "standard_error": 0.068, "cells": 122, "mean_from_the_stack_with_no_layer": -0.094}, "r2SCAN": {"vacuum_step_hafnia_less_silica_eV": -1.216, "slab_gap_eV": 1.466, "highest_filled_state_shares": {"O": 0.94, "Si": 0.02, "Hf": 0.03, "U": 0.01}, "lowest_empty_state_shares": {"O": 0.11, "Si": 0.0, "Hf": 0.0, "U": 0.89}, "threshold_shift_V": 0.409, "largest_force_left_eV_per_angstrom": 0.189, "dopants": {"U": {"effective_coordination_number": 4.33, "oxygen_bond_angstrom": 2.004, "share_of_its_oxygens_on_Si": 0.12, "share_of_its_oxygens_on_Hf": 0.56}}, "Si_O_Si_bridges": 44, "oxygens_on_one_Si": 8, "O_O_bonds": 0}, "HSE06_on_that_structure": {"vacuum_step_hafnia_less_silica_eV": -1.302, "slab_gap_eV": 2.859}, "structure_from_the_learned_potentials": {"cell_angstrom": [10.5, 10.5, 29.0], "elements": "O Si Si O O Si Si O O Si O O Si O O O O O Si O O O O O O O O O Si O O Si O O O Si Si O O O Si O O O Si O O Si O O Si Si Si O Si O O O O Si O O Si Si Si O Si Si O O O O Hf Hf O Hf Hf O O O Hf Hf O O O O O O O O O O Hf O O O Hf Hf Hf O O O O O O Hf O Hf O O O O O O O O O Hf Hf Hf O O O Hf O O O Hf O O Hf Hf Hf O O Hf O O Hf O O Hf O Hf O O U O O O U U O O O U O O O O", "tags": "1000101111101001001100001010101011101111000010000101110001101010001001101211121122121222121222211212211122211212112222212111111212112122221111221111111111111111", "positions_angstrom": [[0.031, 0.315, 10.108], [2.773, 7.508, 6.38], [5.548, 6.995, 7.184], [3.584, 1.217, 8.125], [2.421, 1.433, 10.49], [3.217, 6.475, 8.89], [10.354, 4.588, 10.745], [1.208, 10.093, 14.281], [4.104, 10.02, 10.395], [4.515, 9.611, 11.948], [8.228, 2.521, 9.526], [2.497, 7.604, 7.979], [2.27, 9.011, 13.765], [8.548, 8.969, 6.222], [0.393, 4.509, 6.958], [0.334, 3.906, 14.128], [6.854, 7.806, 7.696], [10.115, 5.268, 9.321], [3.775, 0.987, 9.733], [4.669, 8.03, 12.203], [9.142, 8.653, 8.792], [6.147, 5.694, 6.422], [2.276, 0.732, 5.992], [8.913, 0.657, 7.759], [2.408, 4.491, 12.334], [10.33, 0.14, 5.614], [0.607, 1.525, 12.477], [8.212, 4.478, 7.665], [0.842, 1.553, 10.858], [4.796, 1.503, 5.842], [0.541, 3.131, 10.456], [2.027, 4.667, 6.912], [3.018, 6.497, 10.495], [9.247, 9.422, 14.981], [5.076, 1.915, 10.072], [0.05, 9.358, 9.212], [5.289, 3.503, 9.796], [3.404, 9.995, 13.064], [5.914, 10.377, 12.235], [8.447, 10.215, 12.652], [6.69, 4.342, 7.123], [7.545, 0.778, 5.498], [4.416, 7.71, 6.227], [2.776, 3.269, 6.502], [7.334, 0.419, 11.699], [5.593, 3.934, 8.265], [2.401, 5.958, 5.944], [9.656, 5.201, 7.774], [9.346, 6.672, 7.163], [7.569, 2.001, 12.005], [8.824, 0.057, 6.227], [3.497, 5.204, 11.386], [0.538, 7.471, 11.695], [0.655, 8.266, 10.255], [1.202, 10.078, 6.32], [2.55, 5.073, 8.4], [4.798, 6.534, 8.544], [8.964, 4.218, 11.499], [3.911, 4.118, 10.283], [6.364, 1.635, 6.255], [6.498, 4.045, 10.707], [6.475, 1.238, 7.838], [7.84, 3.208, 10.969], [3.366, 1.736, 6.609], [7.773, 1.135, 8.821], [0.888, 9.844, 7.91], [5.493, 6.818, 12.902], [8.456, 7.984, 7.488], [6.737, 3.186, 6.01], [4.795, 5.501, 12.275], [7.478, 0.146, 10.087], [1.851, 8.677, 5.726], [2.407, 1.292, 17.391], [4.704, 2.254, 23.076], [3.094, 4.932, 15.248], [9.964, 0.436, 14.055], [1.082, 9.083, 19.26], [2.953, 1.106, 23.5], [2.14, 2.133, 15.602], [0.51, 5.841, 11.529], [2.951, 10.172, 21.972], [6.456, 10.17, 21.971], [2.682, 8.052, 15.018], [4.704, 3.507, 21.494], [6.439, 4.676, 19.756], [6.456, 8.798, 23.441], [9.954, 8.796, 23.452], [8.215, 8.759, 21.489], [1.781, 7.978, 12.599], [2.952, 6.358, 23.501], [8.472, 9.943, 17.643], [4.704, 0.783, 21.685], [9.951, 4.917, 21.977], [8.203, 6.035, 21.681], [6.455, 1.105, 23.499], [1.46, 7.616, 17.865], [8.184, 8.931, 19.252], [4.703, 7.505, 23.073], [4.705, 3.667, 19.276], [1.196, 8.759, 21.489], [8.206, 3.509, 21.492], [6.128, 2.752, 15.514], [4.093, 0.264, 17.468], [0.666, 2.338, 18.1], [1.203, 0.786, 21.684], [2.95, 4.918, 21.979], [4.702, 6.032, 21.686], [1.47, 3.626, 19.368], [5.706, 2.009, 19.328], [6.455, 3.547, 23.447], [3.021, 2.194, 19.182], [8.206, 0.786, 21.681], [9.946, 10.145, 19.841], [9.883, 7.641, 19.342], [1.202, 3.508, 21.497], [2.949, 8.798, 23.441], [6.454, 6.357, 23.5], [8.206, 2.253, 23.074], [6.454, 4.919, 21.976], [8.237, 8.311, 13.708], [4.705, 8.757, 21.489], [4.231, 3.653, 17.321], [6.497, 8.746, 15.155], [8.213, 3.882, 19.251], [8.425, 2.184, 18.481], [6.37, 5.267, 16.622], [8.212, 6.788, 15.156], [8.205, 7.505, 23.072], [7.014, 7.133, 12.602], [9.949, 3.545, 23.451], [2.554, 6.692, 16.422], [4.736, 0.327, 19.299], [1.2, 7.506, 23.073], [4.31, 6.948, 17.126], [9.95, 6.353, 23.501], [9.954, 10.167, 21.974], [9.953, 1.102, 23.502], [1.201, 6.034, 21.685], [9.647, 0.985, 17.471], [5.344, 6.41, 14.501], [6.432, 9.882, 19.817], [10.4, 6.127, 18.163], [2.953, 3.548, 23.452], [1.203, 2.252, 23.079], [2.864, 9.975, 19.843], [1.019, 10.363, 17.636], [9.209, 4.939, 15.276], [3.917, 2.797, 13.767], [7.245, 7.53, 18.104], [1.519, 5.024, 17.92], [2.053, 3.117, 13.838], [4.93, 4.071, 15.443], [10.073, 4.69, 19.795], [7.982, 4.078, 14.328], [3.076, 4.737, 19.934], [6.304, 7.233, 16.311], [0.142, 6.037, 15.983], [9.666, 1.633, 15.593], [9.724, 7.788, 12.555], [8.854, 4.924, 17.562]]}, "structure_after_r2SCAN": {"cell_angstrom": [10.5, 10.5, 29.0], "elements": "O Si Si O O Si Si O O Si O O Si O O O O O Si O O O O O O O O O Si O O Si O O O Si Si O O O Si O O O Si O O Si O O Si Si Si O Si O O O O Si O O Si Si Si O Si Si O O O O Hf Hf O Hf Hf O O O Hf Hf O O O O O O O O O O Hf O O O Hf Hf Hf O O O O O O Hf O Hf O O O O O O O O O Hf Hf Hf O O O Hf O O O Hf O O Hf Hf Hf O O Hf O O Hf O O Hf O Hf O O U O O O U U O O O U O O O O", "tags": "1000101111101001001100001010101011101111000010000101110001101010001001101211121122121222121222211212211122211212112222212111111212112122221111221111111111111111", "positions_angstrom": [[0.041, 0.293, 10.13], [2.773, 7.508, 6.38], [5.548, 6.995, 7.184], [3.584, 1.217, 8.125], [2.448, 1.4, 10.489], [3.217, 6.475, 8.89], [10.38, 4.566, 10.728], [1.412, 10.094, 14.329], [4.16, 10.008, 10.34], [4.578, 9.546, 11.862], [8.225, 2.526, 9.521], [2.497, 7.604, 7.979], [2.35, 8.938, 13.74], [8.548, 8.969, 6.222], [0.393, 4.509, 6.958], [0.433, 3.905, 14.293], [6.854, 7.806, 7.696], [10.115, 5.268, 9.321], [3.8, 0.984, 9.72], [4.74, 7.956, 12.024], [9.142, 8.653, 8.792], [6.147, 5.694, 6.422], [2.276, 0.732, 5.992], [8.913, 0.657, 7.759], [2.377, 4.447, 12.319], [10.33, 0.14, 5.614], [0.669, 1.51, 12.476], [8.212, 4.478, 7.665], [0.875, 1.535, 10.857], [4.796, 1.503, 5.842], [0.551, 3.103, 10.434], [2.027, 4.667, 6.912], [3.019, 6.464, 10.502], [9.443, 9.195, 14.689], [5.099, 1.915, 10.076], [0.05, 9.358, 9.212], [5.291, 3.505, 9.787], [3.501, 9.872, 13.014], [5.987, 10.28, 12.207], [8.515, 10.348, 12.584], [6.69, 4.342, 7.123], [7.545, 0.778, 5.498], [4.416, 7.71, 6.227], [2.776, 3.269, 6.502], [7.337, 0.475, 11.671], [5.593, 3.934, 8.265], [2.401, 5.958, 5.944], [9.656, 5.201, 7.774], [9.346, 6.672, 7.163], [7.444, 2.061, 11.973], [8.824, 0.057, 6.227], [3.475, 5.156, 11.374], [0.571, 7.464, 11.557], [0.792, 8.236, 10.126], [1.202, 10.078, 6.32], [2.55, 5.073, 8.4], [4.798, 6.534, 8.544], [8.99, 4.193, 11.49], [3.896, 4.082, 10.27], [6.364, 1.635, 6.255], [6.501, 4.103, 10.67], [6.475, 1.238, 7.838], [7.826, 3.242, 10.94], [3.366, 1.736, 6.609], [7.773, 1.135, 8.821], [0.888, 9.844, 7.91], [5.554, 6.769, 12.758], [8.456, 7.984, 7.488], [6.737, 3.186, 6.01], [4.779, 5.428, 12.278], [7.489, 0.149, 10.078], [1.851, 8.677, 5.726], [2.665, 1.046, 17.28], [4.993, 2.314, 22.787], [3.277, 4.864, 15.037], [10.139, 0.348, 13.998], [1.378, 8.979, 19.025], [3.242, 1.165, 23.211], [2.392, 2.13, 15.646], [0.541, 5.825, 11.508], [3.239, 10.231, 21.684], [6.745, 10.229, 21.682], [2.8, 7.911, 14.923], [4.992, 3.566, 21.205], [6.742, 4.784, 19.504], [6.744, 8.857, 23.152], [10.242, 8.856, 23.163], [8.503, 8.818, 21.2], [1.706, 7.98, 12.588], [3.24, 6.418, 23.212], [8.639, 9.805, 17.362], [4.992, 0.842, 21.396], [10.24, 4.976, 21.688], [8.492, 6.094, 21.392], [6.743, 1.164, 23.21], [1.807, 7.404, 17.792], [8.421, 8.856, 19.01], [4.992, 7.564, 22.784], [5.013, 3.817, 19.005], [1.484, 8.818, 21.2], [8.494, 3.568, 21.203], [6.147, 2.551, 15.39], [4.493, 0.271, 17.216], [1.001, 2.048, 18.119], [1.491, 0.845, 21.395], [3.239, 4.977, 21.69], [4.991, 6.091, 21.397], [1.769, 3.579, 19.086], [6.133, 2.192, 19.004], [6.744, 3.606, 23.158], [3.454, 2.282, 18.819], [8.494, 0.845, 21.392], [10.212, 10.116, 19.514], [10.126, 7.603, 19.061], [1.491, 3.567, 21.208], [3.238, 8.857, 23.152], [6.742, 6.416, 23.211], [8.494, 2.312, 22.786], [6.742, 4.978, 21.687], [8.248, 8.391, 13.366], [4.993, 8.816, 21.2], [4.712, 4.066, 17.037], [6.566, 8.793, 14.834], [8.427, 3.74, 19.064], [8.754, 2.024, 18.403], [6.851, 5.3, 16.194], [8.276, 6.859, 14.836], [8.494, 7.564, 22.783], [7.072, 7.005, 12.414], [10.238, 3.604, 23.162], [2.886, 6.525, 16.305], [5.104, 0.516, 19.029], [1.489, 7.565, 22.785], [4.636, 6.982, 16.965], [10.239, 6.412, 23.212], [10.242, 10.226, 21.686], [10.242, 1.161, 23.213], [1.49, 6.093, 21.396], [9.918, 0.792, 17.43], [5.428, 6.446, 14.39], [6.732, 9.964, 19.542], [10.627, 6.042, 17.934], [3.242, 3.607, 23.163], [1.491, 2.311, 22.79], [3.11, 10.114, 19.488], [1.268, 10.11, 17.347], [9.117, 4.976, 15.182], [4.028, 2.805, 13.662], [7.466, 7.418, 17.925], [1.718, 4.874, 17.539], [2.182, 3.164, 13.924], [5.324, 4.119, 15.111], [10.34, 4.636, 19.519], [7.912, 4.102, 14.145], [3.322, 4.796, 19.63], [6.541, 7.377, 16.118], [0.032, 6.132, 15.845], [9.865, 1.468, 15.563], [9.645, 7.869, 12.132], [9.075, 4.731, 17.359]]}, "run_times": ["melt and quench of 2 cells with the learned potential PET-MAD, 64 runs (160 atoms): 1,976 to 4,891 s each on 4 vCPUs (AMD EPYC, Intel Xeon).", "r²SCAN relaxation, 128 runs (160 atoms): 357 to 4,882 s each on 16 vCPUs (AMD EPYC, Intel Xeon).", "HSE06 single point, 4 runs (160 atoms): 571 to 777 s each on 16 vCPUs (AMD EPYC)."]}